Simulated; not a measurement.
{"formula": "Co6OF11", "space_group": "Amm2", "property": "refractive index and optical absorption", "method": {"name": "r²SCAN+U by independent particles, moved to HSE06's gap, without excitons, local fields, phonons or spin–orbit coupling", "program": "dft", "known_error": "We have no test on magnets, and in our tests on 54 other crystals with direct gaps over 1.2 eV, it missed the refractive index measured below the gap by 3% on average."}, "notes": ["In a magnet one shift for all transitions is crude, and those within an ion's own shell, which colour many such crystals, are missing.", "The onsets share the error of HSE06's gap. In our tests on 44 magnetic insulators of 3d metals, HSE06 missed the measured gap, mostly an edge of absorption, by 0.7 eV on average, and was usually too wide.", "Coordinates of k are in the reciprocal axes of the conventional cell.", "The remaining notes are on the crystal's structure and ground state.", "In our tests on five chlorides and bromides, the gap in r²SCAN with a U was up to 1.5 eV too narrow. We have tested no fluoride, whose gap may be several eV too narrow.", "r²SCAN+U can choose the wrong magnetic order, or give one to a crystal that really has none."], "values": {"refractive_index_at_long_wavelengths": 1.68, "electronic_permittivity": 2.83, "refractive_index_at_589_nm": 1.75, "refractive_index_at_589_nm_by_polarisation": {"along a": 1.68, "along b": 1.6, "along c": 1.96}, "birefringence_at_long_wavelengths": 0.248, "birefringence_at_589_nm": 0.364, "abbe_number": null, "onset_of_direct_absorption_at_1_per_μm_eV": 2.59, "onset_above_band_gap_eV": 0.21, "onset_of_direct_absorption_at_10_per_μm_eV": 3.12, "direct_absorption_at_589_nm_per_μm": 0, "efficiency_of_an_ideal_solar_cell_0.5_μm_thick_by_direct_absorption_percent": 7.5}, "structure": {"cell": {"a": 3.171, "b": 19.958, "c": 6.52}, "sites": [["Co", "2a", 0, 0, 0], ["Co", "2b", 0.5, 0, 0.4628], ["Co", "4d", 0, 0.1658, 0.4823], ["Co", "4e", 0.5, 0.1671, 0.9812], ["O", "2a", 0, 0, 0.2681], ["F", "2a", 0, 0, 0.688], ["F", "4d", 0, 0.1649, 0.1768], ["F", "4d", 0, 0.1686, 0.787], ["F", "4e", 0.5, 0.0649, 0.9688], ["F", "4e", 0.5, 0.101, 0.4863], ["F", "4e", 0.5, 0.2317, 0.4816]], "relaxed_in": "r²SCAN+U (U = 2.3 eV on Co)", "starting_structure": "a calculated one from the Alexandria database"}, "ground_state": {"method": "r²SCAN+U", "program": "dft", "energy_above_hull_meV_per_atom": 27, "magnetic_order": "ferrimagnetic"}, "notes_on_the_results": {"notes": ["Every transition is moved up by 1.15 eV, which makes the least direct gap 2.59 eV, as in HSE06. The band gap in HSE06 is 2.38 eV, and without phonons nothing is absorbed between the two. The calculated cell is nearly 3 copies of a smaller one, whose bands it folds together, so the least direct gap here may be an indirect gap of that smaller cell.", "The transition across r²SCAN+U's least direct gap, at a point near k = (0.5, 1, 0.27) in this cell's folded zone, is forbidden or nearly so: its Kane energy 2|p|²/m is under 0.01 eV. No transition at that point up to 3.0 eV higher has a mean Kane energy of 1 eV.", "Some polarisation reaches 1 per μm at 2.59 eV, and each has done so by 3.09 eV. But they don't all reach it at once until 3.69 eV. By axis, it is first reached at 3.08 eV along a, 2.59 eV along b and 2.59 eV along c.", "Up to 10 eV, the mean ε₂, smoothed by 0.1 eV, has peaks of 2.3 at 3.3 eV, 2.1 at 4.0 eV, 0.76 at 5.0 eV and 1.4 at 8.4 eV.", "The mean index rises by 0.1185 from 656 to 486 nm, for an Abbe number of 6.4, which doesn't count, since the crystal absorbs at or near those wavelengths.", "Sunlight (AM1.5G) offers 7.8 mA/cm² above the band gap of 2.38 eV, of which a film 500 nm thick on a mirror, with no reflection at its front, absorbs 4.0 by direct transitions. With only the radiative loss of a perfect absorber with that gap, a film's efficiency would be 7.5%."]}, "run_times": {"this_property": ["HSE06 single point with band energies (18 atoms, 56 k-points, bands at 5 k-points, spin-polarised): 3.6 min on 16 vCPUs (Intel Xeon).", "r²SCAN+U single point with independent-particle optics (18 atoms, 192 k-points, 48-point k-mesh for the optics, 171 bands, k·p interpolation between the k-points, spin-polarised): 70 s on 16 vCPUs (AMD EPYC).", "r²SCAN+U single point with independent-particle optics (18 atoms, 192 k-points, 1 k-point for the optics, 53 empty bands, spin-polarised): 1.7 min on 16 vCPUs (AMD EPYC).", "Together these used 1.7 vCPU-hours."]}}